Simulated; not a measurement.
{"formula": "RhAs3", "space_group": "Im-3", "property": "the elastic constants, and the bulk, shear and Young's moduli", "method": {"name": "small strains, starting from the crystal as relaxed in vdW-DF3-opt2", "program": "VASP 6.6.1", "run_in": "vdW-DF3-opt2", "as_run": ["VASP strained the relaxed crystal, in vdW-DF3-opt2."], "in_general": "The cell is strained slightly along each independent direction, its atoms are relaxed, and the elastic constants are read from the stresses, in the ground state's own method and magnetic order. The moduli are Hill's means for a dense polycrystal at 0 K. They say how a perfect crystal gives at first, and nothing of when it yields or breaks. Our DFT code, VASP or ABINIT gives the forces and stresses, and our own scripts fit the constants to them. Outside our DFT code they also relax the atoms, and they correct VASP's stress for its cutoff."}, "notes": ["VASP strained the relaxed crystal, in vdW-DF3-opt2."], "values": {"bulk_modulus_in_GPa": 121, "shear_modulus_in_GPa": 75, "Young's_modulus_in_GPa": 187}, "structure": {"cell": {"a": 8.526}, "sites": [["Rh", "8c", 0.25, 0.25, 0.25], ["As", "24g", 0, 0.1465, 0.3479]], "relaxed_in": "vdW-DF3-opt2", "starting_structure": "a measured one from the Crystallography Open Database"}, "notes_on_the_results": {"notes": ["Elastic constants in GPa (atoms relaxed under strains of about 2%): C₁₁ = 230, C₁₂ = 66.4, C₄₄ = 70.9.", "A polycrystal, by Hill's mean: bulk modulus 121 GPa, shear modulus 75.1 GPa, Young's modulus 187 GPa, Poisson's ratio 0.24."]}, "run_times": {"this_calculation": ["The learned potential PET-OMat, finite-difference Hessian to precondition DFT's relaxation, 2 runs (16 atoms): 9 to 10 s each on 4 vCPUs (AMD EPYC).", "VASP, vdW-DF3-opt2 relaxation in a fixed cell for the elastic constants, 2 runs (16 atoms, 8×8×8 k-mesh, 3 steps): 23 to 24 min each on 32 vCPUs (AMD EPYC).", "Together these used 25 vCPU-hours."]}}